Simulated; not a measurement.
{"formula": "La4Pt6O19", "space_group": "I23", "property": "a calculation that gave no result", "of": {"calculation": "magnetocrystalline anisotropy", "settings": {"functional": "r2SCAN", "self-consistent": false}}, "method": {"name": "magnetocrystalline anisotropy, for the crystal as relaxed in r²SCAN", "program": "dft"}, "notes": ["The remaining notes are on the crystal's structure and ground state.", "Without a U, r²SCAN can turn an insulating oxide or halide with moments into a metal.", "r²SCAN can give a metal moments that are too large, or that the real one lacks, and can choose the wrong order."], "structure": {"cell": {"a": 9.064}, "sites": [["La", "8c", 0.1595, 0.1595, 0.1595], ["Pt", "12e", 0.1592, 0.5, 0], ["O", "2a", 0, 0, 0], ["O", "12d", 0.342, 0, 0], ["O", "24f", 0.0327, 0.2858, 0.6743]], "relaxed_in": "r²SCAN", "starting_structure": "a calculated one from the Alexandria database"}, "ground_state": {"method": "r²SCAN", "program": "dft", "energy_above_hull_meV_per_atom": 0, "magnetic_order": "ferromagnetic", "kind_of_order_is_decided_in_this_method": false}, "notes_on_the_results": {"notes": ["No orbital moments are given, since the spins' response to spin–orbit coupling could not be solved. By its cubic symmetry the crystal has no anisotropy of second order.", "The remaining notes are on the crystal's structure and ground state.", "The ground state's Fermi level lies about 0.2 eV below a gap of about 2.0 eV, with 2 holes between them for every 29 atoms."]}, "run_times": {"this_calculation": ["r²SCAN single point with force-theorem magnetic anisotropy, stopped by an error (29 atoms, 5×5×5 k-mesh, spin-polarised): 59 s on 16 vCPUs (AMD EPYC)."]}}